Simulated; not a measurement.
{"formula": "Ca(AsF6)2", "space_group": "I-42d", "property": "relaxed structure and formation energy", "method": {"name": "r²SCAN", "program": "dft", "known_error": "On oxides and halides in our tests, it missed measured formation enthalpies by 0.07 eV per atom and volumes by 1% on average. Its competing phases and elements may have used any of our builds. Put on one zero, their energies agreed within 0.13 meV per atom in nine of ten, but about one magnetic run in fifty ended in another state."}, "notes": ["A learned potential took the relaxation's first steps, and DFT finished it. No distortion of lower symmetry was looked for, except any that an order of spins or orbitals brings, so the crystal may be unstable against one.", "The hull is built from a list of measured and predicted phases of these elements, in the same method. Most of those were relaxed by a learned potential and then loosely by DFT, which in a few left the potential's cell as it was.", "A label such as F1 counts that element's sites, in the structure's order.", "The formation energy is relative to fcc Ca, black As (not its usual form) and F₂ molecules.", "The gap of a halide in r²SCAN is typically 25 to 35% too narrow, by our tests."], "caution": "Some of these results are doubtful; see the notes after them.", "structure": {"cell": {"a": 7.779, "c": 15.618}, "sites": [["Ca", "4a", 0, 0, 0], ["As", "8c", 0, 0, 0.2197], ["F", "16e", 0.0413, 0.1459, 0.8643], ["F", "16e", 0.0454, 0.1538, 0.7069], ["F", "16e", 0.063, 0.2186, 0.2165]], "relaxed_in": "r²SCAN", "before_relaxation": {"source": "a guess, made by putting other elements into another crystal's structure, and relaxing or resizing it with learned potentials", "space_group": "I-42d", "cell": {"a": 7.833, "c": 15.759}, "sites": [["Ca", "4a", 0, 0, 0], ["As", "8c", 0, 0, 0.2178], ["F", "16e", 0.0368, 0.1463, 0.8655], ["F", "16e", 0.0407, 0.1543, 0.7092], ["F", "16e", 0.0563, 0.2193, 0.2145]]}}, "values": {"formation_energy_eV_per_atom": -2.71, "energy_above_hull_meV_per_atom": 0, "cohesive_energy_eV_per_atom": 3.94, "band_gap_eV": 6.63, "gap_is_direct": true, "least_direct_gap_eV": 6.63, "density_g_per_cm3": 2.94, "volume_Å3_per_atom": 15.75, "magnetic_order": "none", "dimensions_of_bonding": 3, "is_polar": false, "nearest_neighbours_Å": {"As–F": 1.69, "Ca–F": 2.3}, "neighbours": {"Ca": "8 F (4 at 2.30 and 4 at 2.42 Å)", "As": "6 F (2 at 1.69, 2 at 1.76 and 2 at 1.77 Å) [AsF₆ octahedron, angles 84 to 95°]", "F1": "1 As at 1.76 Å and 1 Ca at 2.42 Å", "F2": "1 As at 1.69 Å", "F3": "1 As at 1.77 Å and 1 Ca at 2.30 Å"}, "lowest_mixture_of_other_formulas": [{"formula": "Ca(AsF6)F", "space_group": "P-1", "share_of_atoms": 0.6, "formation_energy_eV_per_atom": -2.962, "structure_is_by_analogy": true}, {"formula": "AsF5", "space_group": "P6_3/mmc", "share_of_atoms": 0.4, "formation_energy_eV_per_atom": -2.216, "structure_is_from": "the Materials Project"}], "energy_above_that_mixture_meV_per_atom": -47}, "notes_on_the_results": {"notes": ["Through its 8 F, Ca shares edges with 2 As, and corners with 4 As. Through its 6 F, As shares an edge with 1 Ca, and corners with 2 Ca.", "Learned potentials relaxed some other structures of this formula and put them higher, and DFT didn't calculate them, so one may still be lower. The nearest is in space group P-4m2, and is estimated to lie about 45 meV per atom higher.", "The relaxed crystal is itself among the listed phases, one built by analogy with a form of MnAs₂F₁₂.", "No moments survive from a start with parallel spins.", "The band gap is direct, at Γ. The valence bands are as high at the zone-boundary point k = (0.5, 0, 0.5), to within 0.01 eV. Here k is in the reciprocal axes of the conventional cell."]}, "run_times": {"relaxation_and_ground_state": ["The learned potential PET-MAD, first guess at the structure, which DFT may not use (30 atoms): 18 s on 4 vCPUs (AMD EPYC).", "r²SCAN single point, 2 runs (30 atoms): 50 s (3×3×3 k-mesh, spin-polarised) and 56 s (75 k-points) on 4 vCPUs (Intel Xeon).", "r²SCAN relaxation (30 atoms, 3×3×3 k-mesh, 6 steps): 13 s on 16 vCPUs (AMD EPYC).", "r²SCAN single point with band energies, 2 runs (30 atoms, 16 k-points): 16 s (bands at 21 k-points) and 51 s (bands at 41 k-points) on 16 vCPUs (AMD EPYC).", "Together these used 30 vCPU-minutes."]}}